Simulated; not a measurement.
{"formula": "NaUBr4", "space_group": "C2/m", "property": "one free layer's structure and bands, and the energy to peel it off the crystal", "method": {"name": "r²SCAN+rVV10, with HSE06 for the gap that is marked so", "program": "dft", "known_error": "Layers with moments or a Hubbard U are all but untested against measurement, and in our tests of r²SCAN+rVV10 on others its exfoliation energies lay within the wide scatter of measurements for three crystals and 35% under the one measurement for a fourth, the gaps of 11 monolayers were on average a fifth narrower than tunnelling spectra give on a substrate (which itself narrows them), and the ionisation energies of three dichalcogenides were within 0.15 eV of the usual values on a substrate, so that with the narrow gaps their affinities came out 0.4 to 0.6 eV too large, while wide-gap BN's ionisation energy was 1.5 eV too small. Those tests were all without HSE06."}, "notes": ["X lies along the layer's a, and Y along its b.", "The f electrons may fill other orbitals in each run in HSE06 or with spin–orbit coupling, which isn't checked, so those gaps are less sure.", "The layer's other figures leave out spin–orbit coupling.", "The free layer keeps the order of spins that it has within the crystal, and no other was tried.", "The shortest contact between the crystal's layers is Br–Br.", "The layer was relaxed with about 14 Å of vacuum between its images, keeping its symmetry, and wasn't tested for distortions or unstable vibrations. Its cell is converged to about 0.3% by its stress, with any steps made between relaxations in fixed cells.", "The space group and the ground state are the bulk crystal's, as are the sizes of the errors in the later notes, though their warnings about the method hold for the layer too.", "The remaining notes are on the crystal's structure and ground state.", "A partly filled 5f shell has several states in r²SCAN, and a calculation can end in one that is up to 0.1 eV per atom above the lowest, with another gap and another ranking of the magnetic orders.", "The ground state's moments on uranium are the spins alone, without the orbital moments that spin–orbit coupling brings. The real moments on uranium, and their order, may be quite different, or they may vanish.", "r²SCAN puts the filled 5f levels of uranium too high and the empty ones too low, so the real gap may be much wider than r²SCAN's, as it was by 1.5 to 2 eV in our tests of three dioxides.", "With spin–orbit coupling a gap in r²SCAN+rVV10 is usually too narrow, so it needn't be nearer the real one than the gap without.", "r²SCAN+rVV10 can choose the wrong magnetic order, or give one to a crystal that really has none."], "caution": "Some of these results are doubtful; see the notes after them.", "values": {"exfoliation_energy_meV_per_Å2": 9.8, "exfoliation_energy_meV_per_atom": 53, "exfoliation_energy_from_a_better_stacking_meV_per_Å2": 10.3, "layer_band_gap_eV": 1.1, "layer_gap_is_direct": null, "layer_least_direct_gap_within_one_spin_eV": 1.11, "layer_least_direct_gap_at": "Y", "layer_band_gap_hse06_eV": 2.23, "layer_band_gap_with_spin_orbit_eV": 0.89, "layer_ionisation_energy_eV": 4.76, "layer_electron_affinity_eV": 3.66, "layer_magnetic_order": "ferromagnetic", "layer_net_moment_μB_per_formula_unit": 3.0, "layer_thickness_between_outermost_nuclei_Å": 3.29, "layer_strain_when_freed_percent": {"least": -0.5, "greatest": 0.0}, "layer_spacing_in_the_crystal_Å": 6.22, "shortest_contact_between_layers_Å": 3.87}, "structure": {"free_layer": {"layer_group_in_its_standard_setting": "p2/m11", "cell": {"a": 4.324, "b": 7.403, "gamma": 90.0}, "columns": ["element", "x", "y", "height_Å", "moment_within_its_sphere_μB"], "atoms": [["Na", 0.0, 0.0, 0.0, 0.0], ["U", 0.5, 0.5, 0.0, 2.75], ["Br", 0.0, 0.3441, -1.647, -0.02], ["Br", 0.5, 0.8266, -1.526, -0.01], ["Br", 0.5, 0.1734, 1.526, -0.01], ["Br", 0.0, 0.6559, 1.647, -0.02]], "relaxed_in": "r²SCAN+rVV10"}, "bulk_crystal": {"cell": {"a": 12.681, "b": 4.346, "c": 7.401, "beta": 100.96}, "sites": [["Na", "2a", 0, 0, 0], ["U", "2d", 0, 0.5, 0.5], ["Br", "4i", 0.13, 0, 0.3842], ["Br", "4i", 0.3775, 0, 0.1332]], "relaxed_in": "r²SCAN+rVV10", "starting_structure": "a calculated one from the Alexandria database"}}, "ground_state": {"method": "r²SCAN+rVV10", "program": "dft", "energy_above_hull_meV_per_atom": 75, "magnetic_order": "ferromagnetic", "kind_of_order_is_decided_in_this_method": false}, "notes_on_the_results": {"notes": ["Those differ slightly, which adds to the error of any difference between the runs, and can by itself fail a check.", "By an estimate from runs of rigid layers, the crystal would gain 0.5 meV/Å² by sliding its layers to another stacking.", "The layer's gap comes out indirect, with its valence top at Y and its conduction bottom at Γ, but by under 0.1 eV, too little for the method to settle.", "In HSE06, by the DFT code, at the same positions and without spin–orbit coupling, the layer's gap is 2.23 eV. The crystal's gap in HSE06 is 2.01 eV.", "In the DFT code's r²SCAN+rVV10, the layer's gap is 0.89 eV with spin–orbit coupling and 1.10 eV without. The run with the coupling was started with the spins along the layer's normal.", "The layer keeps about the crystal's gap, which suggests that its f electrons fill the same orbitals. If they don't, the exfoliation energy may be far off.", "The remaining notes are on the crystal's structure and ground state.", "The magnetic order is undecided, since the lowest states are too close to rank with confidence.", "The gap depends on the order: in r²SCAN+rVV10 and on the same k-points, another state, with opposed spins and no net moment, has a gap that is 0.15 eV wider."]}, "run_times": {"this_property": ["r²SCAN+rVV10 single point, 9 runs (6 atoms, 210 k-points, spin-polarised): 11 to 31 s each on 16 vCPUs, summing to 3.5 min.", "r²SCAN+rVV10 single point (6 atoms, 35 k-points, spin-polarised, cell with vacuum): 4.8 min on 4 vCPUs (Intel Xeon).", "r²SCAN+rVV10 single point (6 atoms, 18 k-points, spin-polarised, cell with vacuum): 78 s on 16 vCPUs (Intel Xeon).", "r²SCAN+rVV10 relaxation in a fixed cell, 12 runs (6 atoms, 35 k-points, spin-polarised, cell with vacuum): from 69 s (3 steps) to 4.1 min (5 steps) on 16 vCPUs, summing to 29 min.", "r²SCAN+rVV10 single point with band energies, 4 runs (6 atoms, 18 k-points, spin-polarised, cell with vacuum): from 54 s to 2.8 min (both of those: bands at 43 k-points) on 16 vCPUs (Intel Xeon), summing to 7.4 min.", "r²SCAN+rVV10 single point with band energies (6 atoms, 12 k-points, bands at 13 k-points, spin-polarised, cell with vacuum): 4.2 min on 4 vCPUs (Intel Xeon).", "HSE06 single point with band energies, 3 runs (6 atoms, spin-polarised): from 2.2 min (36 k-points, bands at 3 k-points) to 7.5 min (18 k-points, bands at 5 k-points) on 16 vCPUs (Intel Xeon), summing to 12 min.", "HSE06 single point with band energies (6 atoms, 18 k-points, bands at 5 k-points, spin-polarised): 4.1 min on 32 vCPUs (Intel Xeon).", "PBEsol+U single point, 4 runs (6 atoms, spin-polarised): from 8 s (16 k-points) to 68 s (6 k-points, cell with vacuum) on 4 vCPUs (Intel Xeon), summing to 2.1 min.", "PBEsol+U search for the lowest filling of the orbitals, 2 runs (6 atoms, spin-polarised, light settings): 20 s (16 k-points) and 87 s (6 k-points, cell with vacuum) on 4 vCPUs (Intel Xeon).", "r²SCAN+rVV10+SOC single point with band energies, 2 runs (6 atoms, 12 k-points, cell with vacuum): 3.0 min (bands at 13 k-points) and 3.8 min (with a search for the band edges over many further k-points) on 16 vCPUs (Intel Xeon).", "Together these used 19 vCPU-hours."]}}